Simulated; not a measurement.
{"formula": "Mg2Si", "space_group": "Fm-3m", "property": "the elastic constants, and the bulk, shear and Young's moduli", "method": {"name": "small strains, starting from the crystal as relaxed in RPBE", "program": "our DFT code", "run_in": "RPBE", "as_run": ["Our DFT code strained the relaxed crystal, in RPBE."], "in_general": "The cell is strained slightly along each independent direction, its atoms are relaxed, and the elastic constants are read from the stresses, in the ground state's own method and magnetic order. The moduli are Hill's means for a dense polycrystal at 0 K. They say how a perfect crystal gives at first, and nothing of when it yields or breaks. Our DFT code, VASP or ABINIT gives the forces and stresses, and our own scripts fit the constants to them. Outside our DFT code they also relax the atoms, and they correct VASP's stress for its cutoff."}, "notes": ["Our DFT code strained the relaxed crystal, in RPBE."], "structure": {"cell": {"a": 6.419}, "sites": [["Mg", "8c", 0.25, 0.25, 0.25], ["Si", "4a", 0, 0, 0]], "relaxed_in": "RPBE", "starting_structure": "a measured one from the Crystallography Open Database"}, "values": {"bulk_modulus_in_GPa": 52, "shear_modulus_in_GPa": 44, "Young's_modulus_in_GPa": 103}, "notes_on_the_results": {"notes": ["Elastic constants in GPa (atoms relaxed under strains of about 1%): C₁₁ = 113, C₁₂ = 21.2, C₄₄ = 43.0.", "A polycrystal, by Hill's mean: bulk modulus 51.7 GPa, shear modulus 44.1 GPa, Young's modulus 103 GPa, Poisson's ratio 0.17."]}, "run_times": {"this_calculation": ["Our DFT code, RPBE relaxation in a fixed cell for the elastic constants, 2 runs (3 atoms, 16×16×16 k-mesh, 3 steps): 5 s each on 16 vCPUs (Intel Xeon)."]}}